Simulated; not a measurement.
{"fragment": "Al(CH3)2", "formula": "AlC2H6", "covered_by": "CH3*, 14 in the cell, or 10.2 a nm²", "face": "γ-TiAl(110)", "about": "Part of a network of reactions for the thermal atomic layer deposition of TiAl on itself. The slab was cut from the crystal at rev-vdW-DF2's lattice (a = 2.808, c = 4.064 Å), and is 8.4 Å thick, with its lowest 57% of atoms held and Al outermost. Its indices are those of the usual four-atom cell, whose a is √2 times that one. In rev-vdW-DF2 it had the lowest surface energy, by only 1 to 3%, of 8 endings of 5 low-index faces that aren't polar, each in its smallest cell, at chemical potentials midway between those of the film's equilibria with its two neighbouring solids. In rev-vdW-DF2's tests of this slab with Cl, CO and an adatom, a finer k-mesh than the energies' moved an energy of adsorption by up to 0.02 eV (1.3%), a wider cell (where the site was the same) by 0.02 eV (1.4%), and more held layers by 0.09 eV (6.0%), where the percentages are of those energies' mean size. The film is taken to be this form of the crystal, though it may grow in another, or be amorphous. The clean slab has no moment in rev-vdW-DF2, but r²SCAN+rVV10 has a magnetic state that is 5 meV an atom lower, which isn't used.", "method": "Plane-wave PAW DFT in our DFT code. rev-vdW-DF2 made the structures and vibrations, from starts that learned potentials proposed, and r²SCAN+rVV10, optB88-vdW and RPBE are single points on those structures. optB88-vdW is close kin to rev-vdW-DF2, so their agreement shows little. RPBE has no dispersion, so it binds large fragments too weakly, to the slab and to each other. A star marks what is adsorbed. Energies are electronic, with no zero-point energy unless they say so. PET-MAD ran with D3 dispersion. The slab is Al48Ti36, with its lowest 48 atoms held, in a cell of 1.37 nm² by 25 Å, with a dipole correction. Its k-mesh is 2×2 shifted for structures and 3×3 for energies, which are extrapolated from a Gaussian smearing of 0.2 eV. Each energy had a search for lower electronic states. rev-vdW-DF2's also tested for a magnet, and the other methods have spin only where it found one. In a bond or a structure the slab's atoms are marked (s) and the layer's (l), and z is from the slab's highest atom under the layer alone. Atoms count as bonded within 1.22 times the sum of their covalent radii plus 0.1 Å, and hollows of different stacking aren't told apart. Wavenumbers are with the slab held still, so by the reduced mass the stretch of a bond to one of its atoms is too low, by up to about half where that atom is much the lighter. The layer is held still too, so the stretch of a heavy atom's bond to one of its light atoms can be several times too low. The layer's copies are spectators, and whatever the equation names is added to them. Every structure has that same count, which stay whole on the slab but are arranged anew, and its energy is taken against the layer alone, as its own search arranged it, which needn't be the lowest way. What is added can squeeze the spectators into the rest of a small cell, which can cost more than on a wide face at this coverage. Only a metal atom that is added, bare or in a complex, may bond to spectators, and not if one of its ligands is their like. Any other bond to one counts as another species, and so as another step. Whether such a layer would form, or last at a process's temperature, isn't tested here.", "the_layer_alone_in_rev-vdW-DF2": {"copies_by_their_bonds": {"C to 1 Al": 10, "C to 1 Al and 2 Ti; H to 1 Ti (×2)": 4}, "it_rebuilds_the_face": "It moves atoms of the slab by up to about 1.7 Å."}, "known_errors": ["Against 9 binding energies of H, O and small molecules on Ru, Rh and Ir, derived from measurements, the mean absolute error was 0.33 eV (29% of the mean size) in rev-vdW-DF2, 0.49 (43%) in r²SCAN+rVV10, 0.33 (29%) in optB88-vdW and 0.29 (25%) in RPBE. In rev-vdW-DF2, all of them were too strong. RPBE's error is mostly that of NH₃ and two alkanes, which it binds too weakly or not at all. In rev-vdW-DF2, 7 differences between them of over 0.2 eV (0.61 on average) were 25% off, and 100% had the right sign. So rev-vdW-DF2 missed our pass mark (0.2 eV and 25%, with differences under 50% off and 85% right in sign). Trends between faces are barely tested. No measured case had a halogen, a precursor or a large ligand, or was on Mo or a compound.", "In all 26 whole reactions that were checked against tabulated enthalpies (of metal halides, carbonyls and RuO₄), all four methods put the way from the gaseous precursor to the film too far uphill, by a mean 1.6 to 1.9 eV a molecule (47% to 57% of the mean size). Their spread doesn't show this error, and how it's shared among the steps is unknown.", "That check is of clean faces. Among spectators only two values were checked, water's binding among O on Ru and CO's barrier to burning among O on Rh (with 0.44 of a layer, against the measured 0.5), and the mean absolute error was 0.18 eV (20% of the mean size) in rev-vdW-DF2, 0.33 (37%) in r²SCAN+rVV10, 0.18 (21%) in optB88-vdW and 0.27 (30%) in RPBE. These are too few for a pass.", "A lower arrangement may exist. A fragment that is no step's reactant has seldom had such a start.", "Of 161 random states and tops on covered faces, a search twice as long from another seed found one lower by over 0.1 eV for 29 (18%), by 1.12 eV at most, and only a higher one for 25. It found one for 1 of the 2 that had none.", "In 14 random cases with no spin in the narrower cells, VASP's r²SCAN+rVV10 gave the saddles' heights over their two ends within 0.008 eV of this program's on average (1.0% of their mean size), and 0.04 eV at worst."], "search": "The learned potential PET-MAD relaxed 124 starts, and then 96 changes to the lowest. Some were set aside, as a spectator rose out of contact with the slab (34 starts); it bonded to a spectator (33 starts); two spectators came within bonding distance (24 starts); a spectator broke up (9 starts); one of the slab's atoms left its site (7 starts). Another learned potential relaxed the lowest again. DFT relaxed 5 of the proposed structures.", "reaction": "Al(solid) + 2 CH4(g) → Al(CH3)2* + H2(g)", "its_energy_eV": {"covered": {"rev-vdW-DF2": 1.92, "r²SCAN+rVV10": 1.76, "optB88-vdW": 1.9, "RPBE": 3.54, "range": "1.78 eV, 78% of their mean size (0.16 eV without RPBE)", "signs": "agree"}, "clean": {"rev-vdW-DF2": 0.55, "r²SCAN+rVV10": 0.59, "optB88-vdW": 0.42, "RPBE": 1.12}}, "rise_from_the_clean_face_eV": {"rev-vdW-DF2": 1.37, "r²SCAN+rVV10": 1.18, "optB88-vdW": 1.48, "RPBE": 2.42, "range": "1.24 eV, 77% of their mean size (0.30 eV without RPBE)", "signs": "agree"}, "in_rev-vdW-DF2": {"bonded": "Al to 4 Al and 2 Ti; C to 1 Al", "bonded_on_the_clean_face": "Al to 4 Al and 1 Ti", "bonds_to_the_slab_Å": {"Al1–Al(s)": [2.52, 2.58, 2.8, 2.85], "Al1–Ti(s)": [2.76, 3.02], "C2–Al(s)": [2.08]}, "own_bonds_Å": {"C2–H3": 1.1, "C2–H4": 1.1, "C2–H5": 1.1, "Al1–C6": 2.0, "C6–H7": 1.1, "C6–H8": 1.1, "C6–H9": 1.1}, "bader_charge_e": -0.5, "bader_charges_e": {"Al1": 0.93, "C2": -0.74, "H3": 0.0, "H4": -0.0, "H5": -0.01, "C6": -0.68, "H7": -0.0, "H8": -0.01, "H9": -0.0}, "work_function_eV": {"the_layer_alone": 4.54, "with_it": 4.39}, "to_the_nearest_spectators_Å": ["H9–H(l) 2.01", "H4–H(l) 2.08", "H4–H(l) 2.16"], "structure_Å": "Al1 0.00 0.00 0.36; C2 -2.47 0.41 1.20; H3 -1.69 0.30 1.97; H4 -3.21 -0.37 1.43; H5 -2.93 1.38 1.40; C6 0.59 -0.02 2.27; H7 0.05 -0.82 2.81; H8 1.66 -0.21 2.38; H9 0.36 0.92 2.78; Ti(s) 0.01 -1.08 -2.18; Ti(s) 0.03 1.67 -2.16; Al(s) -0.96 -2.57 -0.21; Al(s) 2.07 0.29 -1.16; Al(s) -2.18 0.35 -0.86; Al(s) -0.48 2.79 0.07; H(l) -0.73 2.60 2.61; H(l) -5.20 -0.50 2.03; H(l) -3.54 -1.40 -0.45"}, "doubts": ["Some of these results are doubtful; see the notes after them."], "notes_on_the_results": {"doubts": ["Al(CH3)2*, with the layer, moves an atom of the slab by about 1.85 Å, so it doesn't simply lie on the face as that was cut.", "In rev-vdW-DF2 1 of 5 starts of Al(CH3)2* didn't stay as they were. The lowest of those moved an atom of the surface by 2.5 Å, 0.07 eV above the given state.", "In rev-vdW-DF2 5 of 7 starts of Al(CH3)2* on the clean face didn't stay as they were. The lowest of those became Al(CH3)* + CH3*, 0.29 eV below the given state, which may be short-lived."]}, "run_times": ["a search for a fragment's layers with the learned potential PET-MAD (172 atoms): 9,040 s on 16 vCPUs (AMD EPYC).", "anneals by molecular dynamics, and relaxations with a learned potential, and not DFT (140 atoms): 114 s on one shared H100.", "relaxations with a learned potential, and not DFT, 2 runs (140 to 149 atoms): 1 to 2 s each on one shared H100.", "rev-vdW-DF2 relaxation of a slab in our DFT code, 10 runs (140 to 149 atoms): 62 to 633 s each on 16 vCPUs (AMD EPYC, Intel Xeon).", "rev-vdW-DF2 single point on a slab in our DFT code, with a search for lower electronic states, 4 runs (140 to 149 atoms): 35 to 755 s each on 16 vCPUs (AMD EPYC, Intel Xeon).", "a search for a fragment's poses with the learned potential PET-MAD (93 atoms): 303 s on 16 vCPUs (AMD EPYC).", "a search for a fragment's poses among spectators with the learned potential PET-MAD (149 atoms): 1,792 s on 16 vCPUs (AMD EPYC).", "r²SCAN+rVV10 single point on a slab in our DFT code, with a search for lower electronic states, 2 runs (140 to 149 atoms): 173 to 259 s each on 16 vCPUs (AMD EPYC).", "optB88-vdW single point on a slab in our DFT code, with a search for lower electronic states, 2 runs (140 to 149 atoms): 59 to 92 s each on 16 vCPUs (AMD EPYC).", "RPBE single point on a slab in our DFT code, with a search for lower electronic states, 2 runs (140 to 149 atoms): 44 to 59 s each on 16 vCPUs (AMD EPYC).", "rev-vdW-DF2 force constants of an adsorbate by finite differences in our DFT code, 2 runs (149 atoms): 407 to 1,377 s each on 16 vCPUs (AMD EPYC, Intel Xeon)."]}